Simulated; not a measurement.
{"title": "On GaF₃(01-12) at its fivefold site, one Ga atom takes 1 NH₂ in exchange for the surface's halide", "sort": "ligand exchange", "process": "A model of a step in thermal atomic layer etching. Materials and reagents are varied systematically, so this pair needn't be a known or workable etch.", "surface": "GaF₃(01-12) at its fivefold site. The reacting atom is one of the top Ga atoms, chosen for its low coordination. It starts with 5 F as neighbours, of which no F is terminal.", "notation": "Each energy is that of its equation's right side less the left, so it's negative where energy is released. What isn't in square brackets is a gas.", "series": [{"series": "On fluorides and fluorinated surfaces, a metal atom takes 1 NH₂ in exchange for the surface's halide", "what_changes": "the surface", "here": "GaF₃(01-12) at its fivefold site"}, {"series": "On GaF₃(01-12) at its fivefold site, one Ga atom takes 1 of an anionic ligand in exchange for the surface's halide", "what_changes": "the ligand", "here": "NH₂"}, {"series": "On GaF₃(01-12) at its fivefold site, one Ga atom takes one NH₂ after another", "what_changes": "their number", "here": 1}], "method": {"slab": "The slab was cut from the crystal, at r²SCAN+rVV10's lattice, as a stoichiometric and nonpolar one whose ending the learned potential PET-MAD chose. Both its sides were relaxed in r²SCAN+rVV10 before its lowest atoms were held. For this record DFT relaxed all but the 56 held atoms of the slab's 192 (Ga₄₈F₁₄₄), in a periodic cell of 14.21 by 14.21 Å at 86° (2.01 nm²) that is 30 Å high.", "dft": "Plane-wave PAW DFT in our DFT code, with a cutoff of 570 eV (around which the plane waves fade out), the Γ point alone, Gaussian smearing of 0.02 eV and a dipole correction. Each gas is one molecule in a box, at the same cutoff. Structures were converged on r²SCAN+rVV10's own forces, to 0.03 eV/Å unless a doubt says otherwise, by our optimiser, in which a learned potential only chooses the next point. Each energy is then a single point with a search for lower electronic states, magnetic ones included. The values in HSE06-D3(BJ), rev-vdW-DF2, RPBE and ωB97M-V are such single points on r²SCAN+rVV10's structures, and not those methods' own minima or saddles. RPBE has no dispersion term, so can put a state that dispersion binds, as it does a large adsorbed molecule, far too high.", "search": "Each changed surface was searched with the potential PET-MAD-S 1.6, learned from r²SCAN without spin, with D3(BJ) added, in 144 to 480 relaxations from random starts, short hot dynamics, ligands placed anew and hops of anions. Only forms in which every ligand is whole and bonded to the reacting atom, and no other metal atom has moved by over 1.6 Å, were counted. Those counts include a deeper search, from new starts and with more moves of anions, for the surface without its Ga atom and 3 F. The vacancy was also searched without the limit on moves. More starts were then made from these states' forms and their relatives' (with other ligands, or more or fewer, on this slab or a like one), and most were first relaxed and ranked with a second learned potential. Such a start led DFT to the given form of [the surface without its Ga atom and 3 F, with its other metal atoms free to change sites]. This record's counts and times leave out that ranking, and the starts that weren't kept. Molecules' shapes and spins were searched with the learned potential OrbMol-v2. DFT relaxed the lowest one or few of each, and its own lowest is given. A lower form may exist.", "crystal": "The bulk crystal is GaF₃ in the space group R-3c, relaxed in r²SCAN+rVV10, with a 5×5×5 mesh of k-points."}, "known_errors": ["This sort missed our check against the temperatures at which chlorosilanes and TiCl₄ begin to etch fluoride powders, which tests only an order. Over 17 cases, the energy of an atom's whole removal from one flat face in r²SCAN+rVV10 put 28 of 38 like pairs (74%) in the measured order, where the mark was 75% and chance gives 50%. Those cases rest on seven slabs, and no other ligand or sort of surface was tested.", "A search with twice the effort and another seed led DFT to a form of one of the changed surfaces over 0.1 eV lower in 11 of 46 repeated cases (by up to 1.33 eV). Those repeats were made without any deeper search. On halides, slabs with 1.5 to 2.1 times the atoms changed 12 cases' energies by 0.076 eV on average (2.1% of their mean size), and by at most 0.22. VASP, on the same structures and where it found the same total moments, changed 26 cases' energies by 0.035 eV on average (1.3% of their mean size), and by at most 0.18. A finer k-mesh changed 24 cases' energies by 0.007 eV on average (0.2% of their mean size), and by at most 0.08.", "With two or more ligands on the atom, one search alone can miss a far lower form. ", "Molecules and crystals passed our check of the changes between like cases, against measured or tabulated enthalpies, which include the vibrations that these energies lack. r²SCAN+rVV10's mean errors, with their shares of the enthalpies' mean size, were 0.17 eV (5%) for 19 sublimations of halides, 0.10 eV (9%) for 13 gaseous dimers and adducts, 0.31 eV (33%) for 9 gas reactions that each exchange two to four F for Cl (half of it from InF₃ alone) and 0.33 eV (35%) for 4 reactions that form gaseous acetylacetonates. In the first two groups its values mostly lie above the enthalpies. On r²SCAN+rVV10's structures the four shares were 4, 8, 50 and 52% in HSE06-D3(BJ); 11, 10, 39 and 46% in rev-vdW-DF2; 43, 42, 41 and 53% in RPBE; 4, 5, 35 and 24% in ωB97M-V.", "Energies are electronic ones, extrapolated to no smearing, with no zero-point, thermal or entropy terms and no spin–orbit coupling. They hold for this slab and coverage, and the slab's size wasn't varied for this case.", "These are differences between minima. No barrier was calculated, nor any decomposition of the ligands, and each gas is the one written molecule, though some would condense or form larger ones."], "values": [{"quantity": "energy to take up the last ligand from its acid", "definition": "[the starting surface] + NH₃ → [the surface with 1 NH₂ on its Ga atom and 1 F fewer] + HF", "eV": {"r²SCAN+rVV10": -0.37, "HSE06-D3(BJ)": -0.49, "rev-vdW-DF2": -0.48, "RPBE": -0.26, "ωB97M-V": -0.42}, "agreement": "The 4 methods with dispersion agree on the sign, and span 0.12 eV, or 32% of r²SCAN+rVV10's value. RPBE, without dispersion, has the same sign as r²SCAN+rVV10."}, {"quantity": "energy for the atom to leave with its ligands", "definition": "[the surface with 1 NH₂ on its Ga atom and 1 F fewer] → [the surface without its Ga atom and 3 F] + GaF₂(NH₂)", "eV": {"r²SCAN+rVV10": 5.39, "HSE06-D3(BJ)": 4.92, "rev-vdW-DF2": 4.44, "RPBE": 2.83, "ωB97M-V": 5.19}, "agreement": "The 4 methods with dispersion agree on the sign, and span 0.95 eV, or 18% of r²SCAN+rVV10's value. RPBE, without dispersion, has the same sign as r²SCAN+rVV10."}, {"quantity": "energy for the atom to leave as its plain halide", "definition": "[the starting surface] → [the surface without its Ga atom and 3 F] + GaF₃", "eV": {"r²SCAN+rVV10": 4.76, "HSE06-D3(BJ)": 4.23, "rev-vdW-DF2": 3.73, "RPBE": 2.28, "ωB97M-V": 4.55}, "agreement": "The 4 methods with dispersion agree on the sign, and span 1.03 eV, or 22% of r²SCAN+rVV10's value. RPBE, without dispersion, has the same sign as r²SCAN+rVV10."}, {"quantity": "energy of the whole removal from this site", "definition": "[the starting surface] + NH₃ → [the surface without its Ga atom and 3 F] + GaF₂(NH₂) + HF", "eV": {"r²SCAN+rVV10": 5.02, "HSE06-D3(BJ)": 4.43, "rev-vdW-DF2": 3.96, "RPBE": 2.57, "ωB97M-V": 4.76}, "agreement": "The 4 methods with dispersion agree on the sign, and span 1.06 eV, or 21% of r²SCAN+rVV10's value. RPBE, without dispersion, has the same sign as r²SCAN+rVV10."}, {"quantity": "energy of the vacancy's healing", "definition": "[the surface without its Ga atom and 3 F] → [the surface without its Ga atom and 3 F, with its other metal atoms free to change sites]", "eV": {"r²SCAN+rVV10": -1.06, "HSE06-D3(BJ)": -1.05, "rev-vdW-DF2": -1.06, "RPBE": -1.36, "ωB97M-V": -1.1}, "agreement": "The 4 methods with dispersion agree on the sign, and span 0.05 eV, or 5% of r²SCAN+rVV10's value. RPBE, without dispersion, has the same sign as r²SCAN+rVV10."}, {"quantity": "energy of the whole removal from the bulk crystal", "definition": "[one Ga atom's share of the bulk crystal] + NH₃ → GaF₂(NH₂) + HF", "eV": {"r²SCAN+rVV10": 3.19, "HSE06-D3(BJ)": 2.73, "rev-vdW-DF2": 2.44, "RPBE": 1.42, "ωB97M-V": 2.97}, "agreement": "The 4 methods with dispersion agree on the sign, and span 0.75 eV, or 24% of r²SCAN+rVV10's value. RPBE, without dispersion, has the same sign as r²SCAN+rVV10."}], "notes": ["The energies of leaving and removal are to the vacancy at the atom's own site. Adding the energy of healing gives them once its neighbours have moved."], "states": {"about": "All of these are r²SCAN+rVV10's, unless a key names another method. An atom's number is its place in the cell, and a bonded neighbour is any atom within about 1.3 times the sum of the covalent radii. A slab's gap and edges are those of the whole thin slab at its k-points, surface states and underside included, so they aren't the material's own. Where a molecule has no bound empty level, its LUMO is a state of its box. The dipole is the whole cell's, and is positive where its positive end is on top. Numbers differ from state to state. Positions are those of the reacting atom, its ligands and their bonded neighbours, or of the atoms around a vacancy, with the vacuum along +z.", "each": [{"state": "the starting surface", "formula": "Ga₄₈F₁₄₄", "bonded_neighbours_Å": {"Ga44": "F173 1.83, F96 1.84, F172 1.84, F171 1.85, F175 1.85"}, "bonds_that_tie_it_to_the_surface_Å": {"Ga44": [1.83, 1.84, 1.84, 1.85, 1.85]}, "bader_charges_e": {"Ga44": 2.23}, "gap_eV": {"r²SCAN+rVV10": 4.49, "HSE06-D3(BJ)": 6.03}, "band_edges_from_the_vacuum_eV": {"r²SCAN+rVV10": {"highest_filled": -10.25, "lowest_empty": -5.76}, "HSE06-D3(BJ)": {"highest_filled": -11.43, "lowest_empty": -5.4}}, "dipole_e_Å": 0.0, "positions_Å": "Ga44 1.17 7.77 14.68; F96 -0.48 7.32 15.37; F171 2.97 8.10 14.45; F172 1.01 9.45 15.44; F173 0.60 8.18 12.99; F175 1.55 5.98 14.48"}, {"state": "the surface with 1 NH₂ on its Ga atom and 1 F fewer", "formula": "Ga₄₈NH₂F₁₄₃", "other_starts_relaxed_by_dft_lie_higher_by_eV": [0.06, 0.3, 0.34], "bonded_neighbours_Å": {"Ga44": "F172 1.84, F170 1.85, F171 1.90, F174 1.91, N192 1.90"}, "bonds_that_tie_it_to_the_surface_Å": {"Ga44": [1.84, 1.85, 1.9, 1.91]}, "ligands'_bonds_to_metal_atoms_Å": ["NH₂: N192–Ga15 2.00, N192–Ga44 1.90"], "rise_from_its_starting_place_Å": 0.07, "bader_charges_e": {"Ga44": 2.1, "N192": -1.31, "sum over the ligands": -0.41}, "gap_eV": {"r²SCAN+rVV10": 4.36, "HSE06-D3(BJ)": 5.78}, "band_edges_from_the_vacuum_eV": {"r²SCAN+rVV10": {"highest_filled": -9.86, "lowest_empty": -5.5}, "HSE06-D3(BJ)": {"highest_filled": -10.92, "lowest_empty": -5.13}}, "dipole_e_Å": 0.29, "positions_Å": "Ga15 -2.28 7.73 15.17; Ga44 1.12 7.76 14.75; F170 2.93 8.05 14.55; F171 1.02 9.55 15.39; F172 0.61 8.17 13.03; F174 1.52 5.93 14.38; N192 -0.42 7.37 15.80; H193 -0.35 6.42 16.17; H194 -0.40 7.98 16.62"}, {"state": "NH₃", "formula": "NH₃", "bonded_neighbours_Å": {"H1": "N2 1.01"}, "bader_charges_e": {"H1": 0.35, "N2": -1.05}}, {"state": "HF", "formula": "HF", "bonded_neighbours_Å": {"H1": "F2 0.92"}, "bader_charges_e": {"H1": 0.72, "F2": -0.72}}, {"state": "the surface without its Ga atom and 3 F", "formula": "Ga₄₇F₁₄₁", "other_starts_relaxed_by_dft_lie_higher_by_eV": [0.08, 0.1, 0.12, 0.19], "bonded_neighbours_Å": {"F170": "Ga40 1.77", "F172": "Ga44 1.72", "F95": "Ga15 1.73", "Ga47": "F180 1.72, F158 1.84, F173 1.89, F166 1.92, F76 1.93", "Ga44": "F172 1.72, F168 1.85, F169 1.89, F98 1.91, F171 1.92", "Ga45": "F179 1.72, F140 1.83, F127 1.86, F148 1.94, F167 1.97", "Ga31": "F174 1.86, F138 1.87, F141 1.90, F139 1.91, F137 1.92, F140 1.94"}, "gap_eV": {"r²SCAN+rVV10": 4.33, "HSE06-D3(BJ)": 5.87}, "dipole_e_Å": 0.64, "positions_Å": "Ga31 8.52 7.81 14.83; Ga44 1.09 4.17 14.93; Ga45 5.00 7.67 15.12; Ga47 1.45 11.27 14.92; F95 12.64 7.85 16.36; F170 0.66 8.26 12.97; F172 1.39 5.84 15.25"}, {"state": "GaF₂(NH₂)", "formula": "GaNH₂F₂", "bonded_neighbours_Å": {"Ga1": "F3 1.73, F2 1.73, N4 1.78"}, "bader_charges_e": {"Ga1": 1.91, "F2": -0.72, "F3": -0.72, "N4": -1.28}, "homo_lumo_gap_eV": {"r²SCAN+rVV10": 5.37, "HSE06-D3(BJ)": 6.26}, "positions_Å": "Ga1 8.09 7.71 7.66; F2 8.90 7.81 6.14; F3 6.88 6.48 7.75; N4 8.56 8.70 9.07; H5 7.92 8.79 9.84; H6 9.07 9.55 8.92"}, {"state": "GaF₃", "formula": "GaF₃", "bonded_neighbours_Å": {"Ga1": "F4 1.72, F2 1.72, F3 1.72"}, "bader_charges_e": {"Ga1": 2.07, "F4": -0.69}}, {"state": "the surface without its Ga atom and 3 F, with its other metal atoms free to change sites", "formula": "Ga₄₇F₁₄₁", "other_starts_relaxed_by_dft_lie_higher_by_eV": [0.74, 0.94, 0.95, 1.15, 1.26], "bonded_neighbours_Å": {"F172": "Ga45 1.95, Ga44 1.96", "Ga45": "F95 1.85, F170 1.86, F169 1.90, F172 1.95, F97 1.98, F96 1.99", "F169": "Ga45 1.90, Ga47 1.97", "F170": "Ga45 1.86, Ga40 1.89", "F95": "Ga45 1.85, Ga15 1.92", "Ga15": "F174 1.71, F179 1.89, F99 1.90, F177 1.91, F95 1.92", "Ga31": "F139 1.72, F138 1.84, F137 1.90, F166 1.91, F127 2.01", "Ga16": "F102 1.85, F101 1.87, F100 1.89, F177 1.90, F99 1.91, F98 1.93"}, "gap_eV": {"r²SCAN+rVV10": 4.44, "HSE06-D3(BJ)": 5.98}, "dipole_e_Å": 0.3}]}, "run_times": ["r²SCAN+rVV10 relaxation in our DFT code, with the learned potential PET-MAD choosing the steps, 16 runs (188 to 194 atoms): 59 to 362 s each on 16 vCPUs (AMD EPYC, AMD EPYC 9755, Intel Xeon).", "r²SCAN+rVV10 single point in our DFT code, with a search for lower electronic states, 16 runs (188 to 194 atoms): 98 to 411 s each on 16 vCPUs (AMD EPYC, AMD EPYC 9755, Intel Xeon).", "search for low forms with the learned potential PET-MAD and D3(BJ), 5 runs (188 to 194 atoms): 1,884 to 4,671 s each on 16 vCPUs (AMD EPYC, Intel Xeon).", "search for low forms with the learned potential PET-MAD and D3(BJ) (192 atoms): 2,441 s on 32 vCPUs (Intel Xeon).", "rev-vdW-DF2 single point in our DFT code, with a search for lower electronic states, 4 runs (188 to 194 atoms): 71 to 220 s each on 16 vCPUs (AMD EPYC, AMD EPYC 9755).", "RPBE single point in our DFT code, with a search for lower electronic states, 4 runs (188 to 194 atoms): 50 to 176 s each on 16 vCPUs (AMD EPYC, AMD EPYC 9755).", "HSE06-D3(BJ) single point in our DFT code, with a search for lower electronic states, 2 runs (188 to 192 atoms): 20 to 21 s each on one H200.", "ωB97M-V single point in our DFT code, with a search for lower electronic states (192 atoms): 58 s on one H200.", "HSE06-D3(BJ) single point in our DFT code, with a search for lower electronic states (194 atoms): 964 s on 16 vCPUs (AMD EPYC 9755).", "a run of our DFT code that needed more memory (194 atoms): 1,577 s on 16 vCPUs (AMD EPYC 9755).", "ωB97M-V single point in our DFT code, with a search for lower electronic states, 3 runs (188 to 194 atoms): 59 to 66 s each on one H100.", "search for a molecule's low forms with the learned potential OrbMol-v2, 4 runs (2 to 6 atoms): 16 to 19 s each on 8 vCPUs (AMD EPYC).", "r²SCAN+rVV10 relaxation of a molecule in our DFT code, with the learned potential OrbMol-v2 choosing the steps, 4 runs (2 to 6 atoms): 12 to 39 s each on 16 vCPUs (AMD EPYC, Intel Xeon).", "r²SCAN+rVV10 single point of a molecule in our DFT code, with a search for lower electronic states, 4 runs (2 to 6 atoms): 29 to 145 s each on 8 vCPUs (AMD EPYC, Intel Xeon).", "rev-vdW-DF2 single point of a molecule in our DFT code, with a search for lower electronic states, 4 runs (2 to 6 atoms): 18 to 101 s each on 8 vCPUs (AMD EPYC, Intel Xeon).", "RPBE single point of a molecule in our DFT code, with a search for lower electronic states, 4 runs (2 to 6 atoms): 9 to 55 s each on 8 vCPUs (AMD EPYC, Intel Xeon).", "HSE06-D3(BJ) single point of a molecule in our DFT code, with a search for lower electronic states, 4 runs (2 to 6 atoms): 19 to 96 s each on 8 vCPUs (AMD EPYC, Intel Xeon).", "ωB97M-V single point of a molecule in our DFT code, with a search for lower electronic states, 3 runs (2 to 4 atoms): 61 to 191 s each on 8 vCPUs (AMD EPYC, Intel Xeon).", "a run of our DFT code that needed more memory (6 atoms): 200 s on 8 vCPUs (Intel Xeon).", "ωB97M-V single point of a molecule in our DFT code, with a search for lower electronic states (6 atoms): 98 s on 16 vCPUs (Intel Xeon).", "HSE06-D3(BJ) single point in our DFT code, with a search for lower electronic states (188 atoms): 21 s on one H100.", "r²SCAN+rVV10 single point of the bulk crystal in our DFT code, with a search for lower electronic states (8 atoms): 5 s on 16 vCPUs (AMD EPYC).", "rev-vdW-DF2 single point of the bulk crystal in our DFT code, with a search for lower electronic states (8 atoms): 5 s on 16 vCPUs (AMD EPYC).", "RPBE single point of the bulk crystal in our DFT code, with a search for lower electronic states (8 atoms): 4 s on 16 vCPUs (AMD EPYC).", "HSE06-D3(BJ) single point of the bulk crystal in our DFT code, with a search for lower electronic states (8 atoms): 56 s on 16 vCPUs (AMD EPYC).", "ωB97M-V single point of the bulk crystal in our DFT code, with a search for lower electronic states (8 atoms): 18 s on one H200."]}